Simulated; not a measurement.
{"formula": "TaSe2", "space_group": "P6_3/mmc", "property": "phonon spectrum", "method": {"name": "harmonic phonons by finite displacements in r²SCAN+rVV10", "program": "The DFT code for the forces and phonopy 4.13 for the interpolation, with our own scripts for the force constants and sums", "known_error": "In our tests of r²SCAN on magnetic insulators, mostly with a U, the highest optical frequency at Γ, without any longitudinal shift, was typically 1% from the measured one and at worst 35% (17 crystals), and the entropy, which lacks the spins' part, up to 22% too low (4)."}, "notes": ["The force constants are from frozen waves at 8 distinct wavevectors, on a superlattice that is at least 6 Å across. One 10.5 Å across wasn't run, since it might have passed our limits on one calculation's memory, time or number of runs.", "The k-mesh stands for a supercell 43 Å across, and not the 48 or more that we aim at in a metal, to keep within our limits on one calculation's memory and time. The softest waves were calculated again with more k-points.", "In its magnetic state the force constants repeat in a cell 2 times the primitive one, in which modes are counted.", "The band gap in r²SCAN+rVV10 is too small for Born charges, so the LO–TO splitting is left out near Γ, and the top of each band of modes may be too low. So may the highest frequency, and any gap between the bands may be too wide or not be real.", "The modes are counted in a larger cell than the crystal's primitive one, and each wave holds several of the crystal's own. So Γ, the zone's boundary and a wave that doubles the cell are here the larger cell's, and no frequency counts as the crystal's value at one of those.", "The sums over the modes are given whether or not the crystal survives to each temperature, and leave out anharmonicity, thermal expansion and the spins' part.", "An instability between the calculated wavevectors could be missed, as could a weak one to a uniform strain.", "The Debye temperature is that of a Debye spectrum with the same mean frequency, and can lie far from the usual one, which rests on the sound waves.", "Wavevectors q are in the reciprocal axes of the conventional cell.", "The values leave out spin–orbit coupling.", "The remaining notes are on the crystal's structure and ground state.", "The ground state's band edges weren't searched for again with spin–orbit coupling, so its gap with that may be too wide. The ground state's two gaps alone don't show whether spin–orbit coupling has inverted the bands.", "The magnetic orders were compared without spin–orbit coupling, which is strong on Ta, and can change which is lowest.", "r²SCAN+rVV10 can choose the wrong magnetic order, or give one to a crystal that really has none."], "caution": "Some of these results are doubtful; see the notes after them.", "values": {"has_imaginary_modes": false, "highest_frequency_cm-1": 268, "dispersion_in_the_larger_cell_cm-1": {"(ζ, 0, 0)": {"ζ = 0": [0, 0, 0, 18, 19, 39, 89, 91, 94, 96, 117, 120, 136, 138, 138, 140, 168, 170, 184, 185, 189, 194, 206, 207, 210, 211, 212, 212, 220, 221, 234, 239, 246, 247, 261, 268], "ζ = 1/4*": [53, 57, 64, 67, 84, 86, 93, 95, 105, 106, 111, 111, 151, 153, 174, 175, 176, 178, 187, 188, 188, 192, 196, 197, 200, 200, 202, 203, 214, 214, 237, 241, 242, 243, 245, 245], "ζ = 1/2": [90, 90, 91, 92, 92, 92, 93, 94, 99, 103, 106, 110, 165, 166, 167, 168, 184, 185, 187, 190, 190, 191, 191, 194, 205, 207, 207, 208, 219, 219, 220, 220, 242, 242, 245, 246]}, "(ζ, ζ, 0)": {"ζ = 0": [0, 0, 0, 18, 19, 39, 89, 91, 94, 96, 117, 120, 136, 138, 138, 140, 168, 170, 184, 185, 189, 194, 206, 207, 210, 211, 212, 212, 220, 221, 234, 239, 246, 247, 261, 268], "ζ = 1/3*": [61, 63, 79, 81, 94, 94, 108, 110, 113, 113, 123, 124, 159, 160, 177, 179, 182, 183, 191, 191, 193, 195, 198, 198, 202, 202, 203, 203, 204, 205, 228, 233, 241, 244, 244, 244], "ζ = 1/2": [90, 90, 91, 92, 92, 92, 93, 94, 99, 103, 106, 110, 165, 166, 167, 168, 184, 185, 187, 190, 190, 191, 191, 194, 205, 207, 207, 208, 219, 219, 220, 220, 242, 242, 245, 246]}, "(0, 0, ζ)": {"ζ = 0": [0, 0, 0, 18, 19, 39, 89, 91, 94, 96, 117, 120, 136, 138, 138, 140, 168, 170, 184, 185, 189, 194, 206, 207, 210, 211, 212, 212, 220, 221, 234, 239, 246, 247, 261, 268], "ζ = 1/4*": [7, 7, 15, 17, 17, 36, 89, 91, 94, 95, 117, 120, 136, 138, 139, 140, 168, 170, 184, 185, 190, 193, 206, 207, 210, 211, 212, 212, 220, 221, 235, 239, 246, 247, 262, 268], "ζ = 1/2": [13, 13, 13, 13, 27, 27, 90, 90, 95, 95, 119, 119, 137, 137, 139, 139, 169, 169, 184, 184, 191, 191, 207, 207, 211, 211, 212, 212, 220, 220, 237, 237, 246, 246, 266, 266]}}, "density_of_states": {"bin_width_cm-1": 20, "percent_of_modes": [0, 2, 4, 6, 12, 10, 1, 4, 8, 22, 14, 5, 12, 0]}, "mean_frequency_cm-1": 163, "mean_frequency_by_element_cm-1": {"Ta": 133, "Se": 177}, "debye_temperature_of_the_mean_frequency_K": 312, "widest_gap_cm-1": 12, "branch_groups": [{"branches": 12, "range_cm-1": [0, 124], "kinetic_energy_percent": {"Ta": 64, "Se": 36}}, {"branches": 24, "range_cm-1": [136, 268], "kinetic_energy_percent": {"Se": 82, "Ta": 18}}], "zero_point_energy_meV_per_atom": 30.2, "vibrational_free_energy_meV_per_atom": {"50 K": 30, "100 K": 26, "200 K": 6, "298 K": -24, "600 K": -161, "1000 K": -401}, "vibrational_entropy_J_per_K_mol_atoms": {"50 K": 3.7, "100 K": 11.7, "200 K": 25.1, "298 K": 34.2, "600 K": 51.1, "1000 K": 63.8}, "isochoric_heat_capacity_J_per_K_mol_atoms": {"50 K": 7.1, "100 K": 16.0, "200 K": 22.0, "298 K": 23.5, "600 K": 24.6, "1000 K": 24.8}, "isochoric_specific_heat_at_298_K_J_per_g_K": 0.208, "mean_on_site_force_constant_N_per_m": {"Ta": 236, "Se": 160}, "rms_displacement_along_one_axis_at_298_K_Å": {"Ta": 0.08, "Se": 0.084}, "rms_displacement_along_one_axis_at_0_K_Å": {"Ta": 0.031, "Se": 0.038}, "rms_displacement_by_axis_at_298_K_Å": {"Ta": {"c": 0.093, "perpendicular to c": 0.073}, "Se": {"c": 0.088, "perpendicular to c": 0.082}}}, "measured": ["Measured: Debye temperature 202 K (2H, calorimetric, specific heat)."], "structure": {"cell": {"a": 3.45, "c": 13.072}, "sites": [["Ta", "2c", "1/3", "2/3", 0.25], ["Se", "4f", "1/3", "2/3", 0.6224]], "relaxed_in": "r²SCAN+rVV10", "starting_structure": "a calculated one from the Materials Project"}, "ground_state": {"method": "r²SCAN+rVV10", "program": "dft", "energy_above_hull_meV_per_atom": 0, "magnetic_order": "antiferromagnetic"}, "notes_on_the_results": {"notes": ["With so small a gap the electrons are smeared by 0.15 eV, as a metal's are, which can put some of them across it.", "At Γ the optical modes are at 18, 19, 39, 89, 91, 94, 96, 117, 120, 136, 138 (×2), 140, 168, 170, 184, 185, 189, 194, 206, 207, 210, 211, 212, 212, 220, 221, 234, 239, 246, 247, 261 and 268 cm⁻¹.", "On the zone's boundary, where a wave doubles the cell, the lowest mode at each point is 13 cm⁻¹ at q = (0, 0, 1/2), 50 cm⁻¹ at q = (1/4, 0, 0), 52 cm⁻¹ at q = (1/4, 0, 1/2), 85 cm⁻¹ at q = (1/4, 1/4, 0), 86 cm⁻¹ at q = (1/4, 1/4, 1/2), 90 cm⁻¹ at q = (1/2, 0, 0) and 91 cm⁻¹ at q = (1/2, 0, 1/2). The softest has 54% of its kinetic energy on Ta and 46% on Se, and moves the atoms mostly perpendicular to c.", "The displacements are rough, since they rest on long waves that slide layers, chains or molecules past one another.", "The forces are those of its calculated antiferromagnetic order at 0 K.", "The dispersion's lines are in the reciprocal axes of the conventional cell, and run from Γ up to the wave that doubles the cell in which modes are counted, so each point also has the modes that are folded onto it. A point with * is interpolated, which is least sure for the lowest branches, and can make a real mode imaginary. On a superlattice under 10 Å across, a low mode with * can be off by half or more, as one was in our test of HfVGe. The moments make some equivalent directions unlike. Each line is only one of those, and its indices don't say which. Without the LO–TO splitting, its longitudinal modes may be too low at ζ = 0, and any interpolated point is less sure.", "The remaining notes are on the crystal's structure and ground state.", "In its magnetic order, a distortion shifts atoms by up to 0.02 Å, which is averaged out in the structure that is given.", "Calculated moments can open a gap as narrow as this crystal's in one that is really a metal, as r²SCAN's do in TaSe₂, though a real gap may also be wider."]}, "run_times": {"this_property": ["r²SCAN+rVV10 single point, 58 runs (spin-polarised): from 35 s (24 atoms, 120 k-points) to 6.7 min (48 atoms, 96 k-points) on 16 vCPUs (AMD EPYC), summing to 2.5 h.", "phonopy, phonon spectrum and thermal properties from given force constants (12 atoms): 2 s on 4 vCPUs (Intel Xeon).", "phonopy, phonon density of states from given force constants (12 atoms): 1 s on 4 vCPUs (AMD EPYC).", "phonopy, phonon dispersion from given force constants (12 atoms): 2 s on 4 vCPUs (AMD EPYC).", "Together these used 40 vCPU-hours."]}}